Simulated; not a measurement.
{"formula": "ZnInGaO4", "space_group": "R3m", "property": "point defect", "of": {"defect": "Si on Zn's site"}, "method": {"name": "HSE06 supercell at one k-point, with the atoms relaxed from where r²SCAN left them after a search in PBEsol, and corrected for its size, with r²SCAN's changes of energy in a larger supercell of 175 atoms", "program": "VASP 6.6.1, with our DFT code for the band gap and the permittivities, and pydefect 0.10.1 for the correction", "known_error": "This sort of defect wasn't checked systematically, but donors' levels deeper than 0.1 eV were 0.3 eV from measured ones on average, and anion vacancies' 0.5 eV; those tests had no larger supercell and no relaxation in the hybrid. This method failed a later check on impurities of many sorts, though it would have passed without the cases in Ge. It missed 11 of 52 measured levels, and we allowed at most a fifth. With each missed one put at a band edge, it was off by 17% of the gap on average, and a guess of mid-gap by 24%. That leaves out 54 more, which it hadn't settled or hadn't been run for. Of the 33 in hosts other than Ge it missed 2, and was off by 9%, against that guess's 24%."}, "notes": ["Charges from +2 to 0 were calculated, in a supercell of 63 atoms whose images lie 9.9 Å apart. There, at one mean-value k-point, away from Γ, VASP relaxed eleven defect structures with PBEsol, and then, with r²SCAN, the best at each charge that the defect held. A relaxation stops, often at its first step in the second functional, once it is predicted to gain under 4 meV more in the first or 8 meV in the second, and that gain is counted. One that runs out of steps may have up to 50 meV left. The size correction (after Kumagai and Oba) uses a static permittivity of 9.4 to 13.0 by axis.", "Only the nearest neighbours are listed, so longer bonds may be left out.", "The remaining notes are on the crystal's structure and ground state.", "The gap of an oxide of Zn, Cd, In or tetravalent Sn in r²SCAN is often half the real one."], "caution": "Some of these results are doubtful; see the notes after them.", "values": {"host_band_gap_eV": 3.03, "stable_charges": [2, 1, 0], "further_charges_may_be_stable": true, "transition_levels": [{"charges": "+2/+1", "above_valence_band_eV": 2.92, "below_conduction_band_eV": 0.11, "kind": "shallow donor"}, {"charges": "+1/0", "above_valence_band_eV": 3.0, "below_conduction_band_eV": 0.03, "kind": "shallow donor"}]}, "structure": {"cell": {"a": 3.311, "c": 25.764}, "sites": [["Zn", "3a", 0, 0, 0], ["In", "3a", 0, 0, 0.2157], ["Ga", "3a", 0, 0, 0.4316], ["O", "3a", 0, 0, 0.0977], ["O", "3a", 0, 0, 0.3553], ["O", "3a", 0, 0, 0.5074], ["O", "3a", 0, 0, 0.9235]], "relaxed_in": "r²SCAN", "starting_structure": "a calculated one from the Materials Project"}, "ground_state": {"method": "r²SCAN", "program": "our DFT code", "energy_above_hull_meV_per_atom": 22, "magnetic_order": "none"}, "notes_on_the_results": {"notes": ["VASP then relaxed the perfect cell and two of the defect's structures in HSE06, on the same lattice. The perfect cell's atoms moved by up to 0.02 Å, which gained 0.02 eV, and the defect's structures were given the same moves beforehand. The valence-band top is the perfect cell's highest level, moved by r²SCAN's step from its k-point to the true top. The gap of 3.03 eV is HSE06's by our DFT code on r²SCAN's structure, plus the 0.02 eV by which relaxing widened it at the cell's k-point.", "With r²SCAN, VASP also relaxed the states that are stable or nearly so in a larger supercell, of 175 atoms whose images lie 12.8 Å apart, and corrected them likewise. That changed their energies by −0.07 eV at +2. HSE06 wasn't run in that cell, and its energies at those charges are given the same changes.", "As the Fermi level rises through the gap, the defect's charge goes from +2 to +1, then 0. (+2/+1) is shallow: no deeper state of its electron was found, and a hydrogen-like model with a calculated band mass of 0.23 free-electron masses binds it by roughly 0.11 eV. (+1/0) is shallow: no deeper state of its electron was found, and a hydrogen-like model with a calculated band mass of 0.23 free-electron masses binds it by roughly 0.029 eV. No negative state was found to be stable in the gap.", "Counting from the valence-band top, the study from r²SCAN's energies, in HSE06's gap of 3.01 eV on r²SCAN's structure, has (+2/+1) shallow, about 0.11 eV from the conduction-band bottom by a hydrogen-like model; (+1/0) shallow, about 0.029 eV from the conduction-band bottom by a hydrogen-like model.", "At a charge of +2, it has 4 O at 1.66 Å, where Zn had 4 O at 1.99 Å.", "In HSE06 some of the charge is in a band at a charge of +1, so that state is left out.", "The defect's own relaxation in HSE06 gained 0.04 eV at +2.", "No run was made at a negative charge, since the search stops where PBEsol shows no level of the defect's own for more electrons, so such a state isn't ruled out.", "These further numbers aren't settled. A state at a charge of +1 isn't counted, since some of the charge is in a band. If it is counted, then by HSE06's own states, at +2 and +1, (+2/+1) lies 0.30 eV inside the conduction band. The energy of so spread an electron depends on the cell. At its one k-point, the perfect crystal's lowest empty level lies 0.98 eV above the conduction-band bottom, and the electron gains up to 0.18 eV by exchange with itself.", "A shallow level's depth isn't the hybrid's own, since the model takes its mass and permittivity from the study in r²SCAN. HSE06 often makes so wide a gap too narrow, by a few tenths of an eV or, in the widest, by over 2 eV, so levels may lie further from one edge or both than is given, and one just inside the true gap may be missed.", "The functionals r²SCAN, HSE06 and DD-RSH-CAM agree that this defect can turn positive (a donor level), and that it is stable at a charge of +2, +1 and 0. A level counts here however deep it is, and needn't dope the crystal. Further charges may be stable in each. Of the levels that can be compared, (+2/+1) differs most: r²SCAN, HSE06 and DD-RSH-CAM make it shallow by the same hydrogen-like model, and differ by 2% of the gap. These results aren't independent: each hybrid starts from r²SCAN's structures and spins and tries no other charge, and r²SCAN takes HSE06's band edges.", "Across a series of dopants on Zn's site in this crystal, r²SCAN, HSE06 and DD-RSH-CAM mostly agree on the trend of the levels that all three give as values. Among 15 dopants, 74 pairs of those levels have the same charges and lie at least 5% of the gap apart in some functional, and all three put 62 of these pairs in the same order. That leaves out any level that one of them doesn't settle, on which they may agree less. On whether a dopant can turn positive, negative, both or neither anywhere in the gap, they agree for 13 of the 15 whose stable charges all three give."]}, "run_times": {"this_property": ["Our DFT code, r²SCAN single point (7 atoms, 121 k-points): 4 s on 4 vCPUs (AMD EPYC).", "Our DFT code, HSE06 single point with band energies (7 atoms, 121 k-points, bands at 3 k-points): 31 s on 16 vCPUs (AMD EPYC).", "Our DFT code, r²SCAN single point with band energies (7 atoms, 432 k-points, bands at 4 k-points): 5 s on 4 vCPUs (AMD EPYC).", "Our DFT code, r²SCAN DFPT Γ-point phonons, permittivity and Born charges with their ground state (7 atoms, 256 k-points, further k-points of its own for the field's response): 15 s on 16 vCPUs (AMD EPYC).", "pydefect, finite-size charge corrections, 9 runs: 2 to 3 s each on 4 vCPUs, summing to 20 s.", "Its runs, timed or not, include those on the perfect crystal, and the semilocal search for the defect's structures."]}}